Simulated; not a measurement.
{"material": "amorphous SiO₂/largely crystalline HfO₂ with an oxide layer of 75% Gd and 25% V", "family": "dipole layers between amorphous silica and largely crystalline hafnia", "design": {"dopant": "V", "codopant": "Gd", "share": 75}, "added_cations_1e14_per_cm2": {"Gd": 5.44, "V": 1.81}, "method": "Learned potentials made this structure. NEP89 quenched the two films, and PET-MAD relaxed them, and then, with every mass set to 25 u, melted the middle of the stack at 5000 K, held it at 3200 K for 4.5 ps, cooled it to 1400 K in 9 ps and then to 100 K, and relaxed it. r²SCAN in VASP at 420 eV (PAW, Γ point, dipole correction) then relaxed it for up to 12 steps, towards 0.12 eV/Å. Atoms tagged 0 stayed where the potentials put them, and those tagged 2 moved as one body. A threshold shift is the vacuum step of a blank, which is the same stack with a layer of HfO₂, less this stack's. The learned potential is poor for open 4f shells, so it melted Y in place of Gd, and only the DFT relaxation tells the two apart. There Gd is trivalent, with its 4f electrons held in the core, so their levels are left out of the gap. Our DFT code has no PAW file of Eu, Gd or Yb with 4f in the core, so VASP calculated these cells. The undoped ones are our DFT code's.", "check_against_measurements": "This method missed its check: for six elements, differences between mean shifts were 0.32 V off, where 0.25 was allowed and predicting no change gives 0.44. That supports a large change's direction, and not its size. The other quantities are unchecked. Measured with Gd alone, in other stacks: about −0.35 V from a cap of unknown dose, though +0.11 V without the gate's silicon overlayer (Caraveo-Frescas et al., Applied Physics Letters, 2012). No measured shift was compared for V.", "limits": "There is no silicon channel, gate metal or fixed charge, and the layer was put at the interface by hand. The potentials have no explicit long-range electrostatics. PET-MAD's energies favour large dipoles more than r²SCAN's do, so it probably exaggerates differences between layers. The slab's free faces can set its gap. The melt's height is fixed by an assumed volume for each oxide, which the added thickness mostly repeats.", "note": "This is one small glass. Its step scatters from glass to glass by 0.6 to 1.2 V, depending on the layer, so only the mean of many is a prediction. A state's shares are of its weight inside VASP's PAW spheres, and another division would give other shares.", "zero_of_the_shifts": "The blank only adds HfO₂ to HfO₂, which should shift nothing, yet its vacuum step lies 0.26 ± 0.05 V from that of the stack with no layer, for an unknown cause. So the zero of these shifts is unsure by about that much, and those from the blank were mostly more negative than the measured ones.", "threshold_shift_of_all_cells_V": {"mean": -0.349, "standard_error": 0.066, "cells": 128, "mean_from_the_stack_with_no_layer": -0.084}, "r2SCAN": {"vacuum_step_hafnia_less_silica_eV": -0.227, "slab_gap_eV": 1.17, "highest_filled_state_shares": {"Si": 0.0, "O": 0.95, "Hf": 0.05, "Gd": 0.0, "V": 0.0}, "lowest_empty_state_shares": {"Si": 0.01, "O": 0.16, "Hf": 0.0, "Gd": 0.01, "V": 0.81}, "threshold_shift_V": -1.021, "largest_force_left_eV_per_angstrom": 0.109, "dopants": {"Gd": {"effective_coordination_number": 5.16, "oxygen_bond_angstrom": 2.291, "share_of_its_oxygens_on_Si": 0.42, "share_of_its_oxygens_on_Hf": 0.68}, "V": {"effective_coordination_number": 3.71, "oxygen_bond_angstrom": 1.749, "share_of_its_oxygens_on_Si": 0.75, "share_of_its_oxygens_on_Hf": 0.12}}, "Si_O_Si_bridges": 39, "oxygens_on_one_Si": 18, "O_O_bonds": 0}, "structure_from_the_learned_potentials": {"cell_angstrom": [10.5, 10.5, 29.0], "elements": "Si O O O O O O Si O Si O O Si O Si Si O O O O O O O Si O Si Si Si O Si O O Si O Si O O O Si Si O O O O O O Si Si O O O O O O Si Si O O O O O Si Si O O O O Si O Si O Si Hf O O Hf O O Hf Hf Hf O O Hf O O Hf O O O O O O Hf Hf O O Hf O O O O O O O O Hf O O Hf O O Hf Hf O O Hf O O O O O O Hf O Hf O O O Hf O O O Hf Hf Hf Hf O O O O O Hf Hf O O Gd O O Gd O O O V O Gd Gd O O V O Gd O O Gd O", "tags": "1110101010101110100110010101011000111110100101100001110011010011010000012111122211122211212122121112111211122212212212112221211112122121212122221111111111111111111111", "positions_angstrom": [[7.993, 3.804, 11.736], [1.351, 0.112, 10.918], [9.256, 0.475, 13.173], [4.388, 4.452, 5.932], [3.191, 8.86, 11.54], [7.135, 4.186, 5.864], [0.768, 8.269, 12.183], [8.097, 5.47, 6.24], [7.233, 2.286, 11.845], [2.338, 1.19, 5.676], [6.161, 1.382, 9.679], [5.652, 2.505, 7.309], [6.028, 7.614, 9.4], [7.18, 6.508, 9.705], [2.31, 3.24, 14.672], [0.326, 8.301, 8.301], [9.607, 7.882, 14.224], [5.387, 7.601, 7.909], [7.51, 8.94, 6.842], [1.011, 9.782, 14.378], [8.504, 5.38, 17.46], [2.685, 3.723, 7.644], [7.8, 0.941, 7.433], [10.008, 3.949, 13.99], [9.202, 10.196, 5.287], [5.782, 2.231, 11.004], [0.176, 9.542, 5.618], [4.117, 7.572, 11.873], [9.549, 5.746, 5.539], [1.819, 1.617, 10.589], [9.746, 2.984, 15.235], [5.148, 8.707, 5.647], [6.307, 1.23, 8.081], [0.181, 9.492, 7.233], [1.654, 9.024, 11.036], [5.172, 3.672, 10.767], [9.424, 8.356, 9.181], [4.913, 7.327, 10.494], [7.392, 5.079, 8.99], [5.132, 10.328, 5.904], [7.264, 5.041, 12.427], [1.743, 5.409, 5.704], [5.978, 4.854, 8.145], [6.844, 9.002, 9.588], [0.517, 6.892, 7.511], [3.211, 1.734, 9.588], [5.468, 9.395, 13.877], [0.481, 6.482, 5.937], [0.49, 7.967, 5.151], [2.345, 2.781, 5.218], [3.814, 0.568, 5.358], [8.65, 0.176, 10.479], [1.439, 8.433, 9.504], [3.731, 3.432, 13.81], [2.765, 4.144, 6.074], [6.256, 7.944, 6.579], [7.991, 4.041, 10.091], [5.253, 7.976, 13.069], [8.501, 5.274, 7.815], [1.156, 3.963, 13.8], [6.557, 0.323, 5.241], [7.849, 10.387, 6.172], [0.616, 8.333, 13.845], [8.285, 8.672, 11.754], [1.267, 0.123, 5.046], [0.957, 2.399, 9.387], [5.297, 0.058, 7.529], [2.272, 2.344, 8.389], [1.971, 1.234, 7.259], [5.749, 4.013, 6.755], [7.004, 6.656, 5.96], [8.369, 9.086, 10.142], [9.984, 2.25, 23.518], [2.605, 1.981, 18.486], [10.467, 3.87, 18.785], [0.999, 5.573, 19.261], [1.751, 0.283, 20.279], [3.586, 3.999, 23.945], [2.144, 7.498, 22.423], [4.735, 5.747, 23.511], [2.54, 6.173, 16.246], [4.444, 8.669, 19.393], [7.19, 7.584, 20.304], [9.983, 5.749, 23.527], [5.984, 5.748, 21.926], [6.026, 0.497, 23.893], [0.999, 2.282, 19.61], [4.786, 3.966, 19.651], [8.835, 7.5, 23.954], [6.083, 6.376, 18.361], [8.838, 0.506, 23.953], [0.689, 6.172, 17.154], [8.836, 3.998, 23.949], [4.733, 9.245, 23.517], [0.733, 8.91, 19.808], [0.734, 9.243, 21.942], [4.117, 0.184, 17.042], [6.113, 0.54, 16.62], [4.756, 1.564, 12.151], [0.778, 4.001, 23.891], [7.328, 6.835, 15.423], [2.354, 4.028, 16.071], [1.932, 4.025, 20.328], [3.262, 9.246, 22.129], [9.855, 6.698, 19.588], [4.865, 0.714, 19.886], [7.989, 5.894, 19.347], [8.514, 2.251, 22.129], [0.778, 0.499, 23.892], [7.4, 7.5, 22.42], [10.142, 1.351, 18.301], [3.586, 7.497, 23.944], [9.985, 9.249, 23.529], [9.419, 6.719, 16.121], [8.513, 9.252, 22.142], [3.258, 5.748, 22.128], [8.978, 10.18, 17.782], [0.741, 2.248, 21.936], [7.515, 4.034, 20.132], [7.296, 0.655, 20.314], [0.732, 5.752, 21.94], [3.265, 2.246, 22.135], [6.027, 4.004, 23.892], [6.075, 2.415, 19.842], [3.587, 0.496, 23.948], [6.244, 9.41, 19.86], [9.429, 9.479, 19.552], [2.052, 2.52, 11.848], [3.752, 7.805, 16.396], [7.401, 0.501, 22.425], [2.008, 7.305, 20.262], [8.512, 5.751, 22.139], [6.026, 7.494, 23.888], [5.653, 6.979, 16.52], [7.398, 4.001, 22.42], [3.339, 10.468, 18.872], [4.733, 2.248, 23.524], [8.037, 1.098, 16.608], [5.987, 2.254, 21.941], [1.607, 7.336, 14.784], [0.777, 7.5, 23.901], [5.987, 9.244, 21.935], [2.148, 3.997, 22.419], [2.15, 0.497, 22.421], [1.72, 9.362, 18.076], [6.57, 10.236, 13.037], [3.984, 3.591, 17.661], [9.459, 5.422, 14.398], [2.588, 1.622, 14.842], [7.892, 6.869, 13.291], [6.914, 9.671, 17.945], [5.493, 1.665, 14.862], [4.027, 10.19, 13.972], [8.109, 0.105, 12.192], [4.578, 5.381, 16.152], [4.373, 6.234, 19.883], [9.08, 3.039, 17.203], [9.471, 8.545, 16.861], [5.911, 2.279, 17.791], [4.212, 1.559, 13.829], [3.338, 6.263, 12.28], [3.386, 4.206, 11.779], [9.416, 3.562, 12.495], [5.969, 9.231, 15.4], [2.508, 9.614, 15.817], [2.936, 5.622, 18.284]]}, "structure_after_r2SCAN": {"cell_angstrom": [10.5, 10.5, 29.0], "elements": "Si O O O O O O Si O Si O O Si O Si Si O O O O O O O Si O Si Si Si O Si O O Si O Si O O O Si Si O O O O O O Si Si O O O O O O Si Si O O O O O Si Si O O O O Si O Si O Si Hf O O Hf O O Hf Hf Hf O O Hf O O Hf O O O O O O Hf Hf O O Hf O O O O O O O O Hf O O Hf O O Hf Hf O O Hf O O O O O O Hf O Hf O O O Hf O O O Hf Hf Hf Hf O O O O O Hf Hf O O Gd O O Gd O O O V O Gd Gd O O V O Gd O O Gd O", "tags": "1110101010101110100110010101011000111110100101100001110011010011010000012111122211122211212122121112111211122212212212112221211112122121212122221111111111111111111111", "positions_angstrom": [[7.953, 3.935, 11.707], [1.265, 0.16, 10.755], [9.109, 0.769, 13.101], [4.388, 4.452, 5.932], [3.136, 8.998, 11.493], [7.135, 4.186, 5.864], [0.666, 8.356, 11.998], [8.097, 5.47, 6.24], [7.204, 2.404, 11.768], [2.338, 1.19, 5.676], [6.161, 1.437, 9.663], [5.652, 2.505, 7.309], [6.061, 7.728, 9.384], [7.167, 6.573, 9.681], [2.254, 3.643, 14.443], [0.326, 8.301, 8.301], [9.536, 8.159, 14.059], [5.387, 7.601, 7.909], [7.51, 8.94, 6.842], [0.938, 10.078, 14.044], [8.425, 5.804, 17.25], [2.685, 3.723, 7.644], [7.8, 0.941, 7.433], [10.044, 4.265, 13.84], [9.202, 10.196, 5.287], [5.749, 2.392, 10.901], [0.176, 9.542, 5.618], [4.09, 7.743, 11.855], [9.549, 5.746, 5.539], [1.821, 1.649, 10.597], [9.986, 3.3, 15.108], [5.148, 8.707, 5.647], [6.307, 1.23, 8.081], [0.181, 9.492, 7.233], [1.624, 9.096, 10.924], [5.163, 3.836, 10.618], [9.461, 8.406, 9.211], [4.983, 7.565, 10.527], [7.375, 5.136, 8.98], [5.132, 10.328, 5.904], [7.174, 5.135, 12.381], [1.743, 5.409, 5.704], [5.978, 4.854, 8.145], [6.901, 9.109, 9.461], [0.517, 6.892, 7.511], [3.217, 1.749, 9.584], [5.368, 9.702, 13.752], [0.481, 6.482, 5.937], [0.49, 7.967, 5.151], [2.345, 2.781, 5.218], [3.814, 0.568, 5.358], [8.702, 0.326, 10.365], [1.506, 8.433, 9.419], [3.688, 3.759, 13.57], [2.765, 4.144, 6.074], [6.256, 7.944, 6.579], [7.989, 4.115, 10.067], [5.126, 8.21, 13.092], [8.501, 5.274, 7.815], [1.164, 4.356, 13.467], [6.557, 0.323, 5.241], [7.849, 10.387, 6.172], [0.536, 8.594, 13.64], [8.206, 8.88, 11.683], [1.267, 0.123, 5.046], [0.991, 2.506, 9.414], [5.297, 0.058, 7.529], [2.272, 2.344, 8.389], [1.971, 1.234, 7.259], [5.749, 4.013, 6.755], [7.004, 6.656, 5.96], [8.399, 9.232, 10.095], [9.933, 2.775, 23.255], [2.55, 2.494, 18.22], [10.492, 4.328, 18.468], [0.924, 6.055, 19.016], [1.757, 0.822, 20.037], [3.535, 4.523, 23.682], [2.092, 8.022, 22.16], [4.683, 6.272, 23.248], [2.501, 6.615, 16.031], [4.382, 9.217, 19.101], [7.104, 8.094, 20.046], [9.931, 6.274, 23.264], [5.933, 6.273, 21.663], [5.975, 1.022, 23.629], [0.966, 2.8, 19.367], [4.771, 4.43, 19.368], [8.783, 8.025, 23.69], [6.014, 6.883, 18.085], [8.786, 1.031, 23.69], [0.646, 6.664, 16.95], [8.784, 4.522, 23.685], [4.682, 9.769, 23.254], [0.767, 9.494, 19.581], [0.682, 9.767, 21.678], [4.115, 0.73, 16.795], [6.121, 1.0, 16.406], [4.703, 1.756, 11.992], [0.726, 4.525, 23.628], [7.273, 7.231, 15.248], [2.313, 4.507, 15.786], [1.88, 4.54, 20.083], [3.21, 9.771, 21.866], [9.722, 7.033, 19.335], [4.846, 1.238, 19.624], [7.879, 6.374, 19.112], [8.462, 2.775, 21.866], [0.726, 1.024, 23.628], [7.348, 8.024, 22.156], [10.054, 1.797, 18.155], [3.534, 8.022, 23.681], [9.933, 9.773, 23.265], [9.369, 7.126, 15.955], [8.461, 9.776, 21.879], [3.207, 6.272, 21.865], [8.942, 10.608, 17.567], [0.689, 2.773, 21.673], [7.465, 4.52, 19.906], [7.274, 1.148, 20.053], [0.681, 6.277, 21.676], [3.213, 2.771, 21.872], [5.976, 4.529, 23.628], [6.068, 2.907, 19.601], [3.535, 1.02, 23.684], [6.171, 9.914, 19.625], [9.434, 9.854, 19.297], [2.104, 2.475, 11.898], [3.659, 8.28, 16.139], [7.349, 1.025, 22.162], [1.922, 7.829, 19.983], [8.46, 6.275, 21.875], [5.974, 8.019, 23.624], [5.575, 7.48, 16.266], [7.346, 4.525, 22.156], [3.325, 11.027, 18.605], [4.681, 2.772, 23.261], [8.045, 1.478, 16.294], [5.935, 2.779, 21.678], [1.547, 7.63, 14.541], [0.725, 8.024, 23.638], [5.936, 9.768, 21.671], [2.097, 4.522, 22.156], [2.098, 1.021, 22.157], [1.683, 9.947, 17.821], [6.448, 10.457, 12.811], [3.998, 4.033, 17.365], [9.401, 5.694, 14.263], [2.526, 2.031, 14.718], [7.803, 7.072, 13.141], [6.897, 10.161, 17.737], [5.442, 2.025, 14.624], [3.94, 10.524, 13.808], [8.001, 0.406, 12.042], [4.528, 5.874, 15.887], [4.301, 6.722, 19.634], [9.01, 3.472, 16.991], [9.406, 8.969, 16.632], [6.01, 2.751, 17.538], [4.105, 1.884, 13.641], [3.336, 6.394, 12.169], [3.241, 4.371, 11.479], [9.39, 3.74, 12.418], [5.914, 9.624, 15.261], [2.386, 10.101, 15.613], [2.885, 6.07, 18.038]]}, "run_times": ["melt and quench of 2 cells with the learned potential PET-MAD, 64 runs (166 atoms): 2,123 to 7,068 s each on 4 vCPUs (AMD EPYC, Intel Xeon).", "r²SCAN relaxation in VASP, 128 runs (166 atoms): 1,186 to 7,533 s each on 16 vCPUs (AMD EPYC, Intel Xeon).", "HSE06 single point in VASP, 4 runs (166 atoms): 1,596 to 2,105 s each on 16 vCPUs (AMD EPYC)."]}